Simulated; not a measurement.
{"material": "amorphous La₀.₉Sr₀.₁O₁.₄₅ on GaN", "family": "amorphous insulators on GaN and silicon carbide", "design": {"channel": "GaN", "host": "La", "guest": "Sr", "share": 0.1, "nitrogen": 0}, "what": "one periodic stack of partly crystallised La₀.₉Sr₀.₁O₁.₄₅ and GaN(0001), with two interfaces", "formula": "Ga120La36Sr4H18N120O67", "method": "Quenched from the melt with the learned potential PET-MAD, and partly relaxed in r²SCAN with the channel's inner planes held. The barriers use this stack's line-up, HSE06 edges for the channel, and dielectric-dependent PBE0 edges for the vibrating glass. The channel is two mirrored halves, whose backs are capped with hydrogen and face each other across a gap.", "check_against_measurements": {"summary": "Barriers for holes were compared with 18 photoemission values from three groups, mostly of simple oxides on GaN. A change of insulator within one group's values was 0.63 eV off, against 1.03 eV for predicting no change, but among the metal oxides alone it was hardly better than predicting no change. Barriers for electrons failed the same check (1.6 eV off, no better than no change), and oxynitrides, the interface's own dipole and the other properties are unchecked.", "properties": {"barrier for holes": {"bar": "missed, with an error in a change of 0.63 eV, where 0.5 was allowed and predicting no change gives 1.03", "least_change_taken_as_resolved": "0.65 eV"}}, "failed": {"barrier for electrons": "an error in a change of 1.63 eV, against a bar of 0.50 and 1.60 for predicting no change"}}, "known_limit": "Against 12 measured cases on GaN and SiC, ten of this method's conduction edges were within about 0.8 eV, as often high as low. MgO's was about 3 eV too low, and that of an oxide of Al and Ti 1.5 eV too high. So a change in the barrier for electrons between insulators was no better than predicting none.", "caveats": ["By our own rule, a cell is partly crystallised if its cations' strongest Bragg peak is over half a perfect crystal's. Glassy ones have 0.15 to 0.4 of it, and some lie between.", "The hybrid's gaps of these glasses can miss those of real films by about 2 eV either way. Silica's is 9.9 eV against a measured 8.9 (Afanas'ev and Stesmans, 2000), and MgO's barriers on GaN are 2.3 eV for holes and 0.1 for electrons, against a measured 1.2 and 2.8 (Supardan and colleagues, 2019)."], "caution": "Some of these results are doubtful; see the notes after them.", "against_photoemission": "This very pair wasn't compared. In the check's La₂O₃ on GaN, the barrier for holes is 0.97 eV below one group's measured value. This design may miss by another amount.", "quench_ps": 13.8, "partly_crystallised": true, "strongest_bragg_peak_of_the_cations": 0.526, "barriers_ev": {"electrons": 1.256, "holes": 0.298}, "r2scan_gap_at_one_k_point_ev": 2.169, "largest_force_left_ev_angstrom": 0.093, "structure_from_learned_potential": {"lattice_angstrom": [[9.567, 5.524, 0.0], [-9.567, 5.524, 0.0], [0.0, 0.0, 49.483]], "sites_fractional": [["Ga", 0.0085, 0.51, 0.5659], ["Ga", 0.1687, 0.8314, 0.5584], ["Ga", 0.9951, 0.9895, 0.5685], ["Ga", 0.1638, 0.3364, 0.5685], ["Ga", 0.3406, 0.6728, 0.5683], ["Ga", 0.321, 0.1634, 0.5681], ["Ga", 0.5049, 0.492, 0.5683], ["Ga", 0.6659, 0.829, 0.568], ["Ga", 0.499, 0.0067, 0.5685], ["Ga", 0.675, 0.3325, 0.5672], ["Ga", 0.8326, 0.6634, 0.5584], ["Ga", 0.8362, 0.1651, 0.5674], ["N", 0.1761, 0.6694, 0.5521], ["N", 0.3315, 0.0025, 0.5539], ["N", 0.1568, 0.1643, 0.5547], ["N", 0.3386, 0.5012, 0.556], ["N", 0.504, 0.8399, 0.555], ["N", 0.4996, 0.3238, 0.5549], ["N", 0.6651, 0.663, 0.5537], ["N", 0.8327, 0.9948, 0.5546], ["N", 0.6693, 0.1651, 0.554], ["N", 0.8364, 0.4994, 0.5527], ["N", 0.0007, 0.8298, 0.5522], ["N", 0.9997, 0.3376, 0.5543], ["Ga", 0.1682, 0.6649, 0.5128], ["Ga", 0.3364, 0.0034, 0.5137], ["Ga", 0.1653, 0.1669, 0.5151], ["Ga", 0.3337, 0.4998, 0.5155], ["Ga", 0.5005, 0.8346, 0.5152], ["Ga", 0.5, 0.332, 0.5151], ["Ga", 0.6636, 0.6663, 0.5135], ["Ga", 0.833, 0.9995, 0.515], ["Ga", 0.6673, 0.1661, 0.5147], ["Ga", 0.8333, 0.4972, 0.5131], ["Ga", 0.0002, 0.8353, 0.5122], ["Ga", 1.0, 0.3328, 0.5148], ["N", 0.0, 0.5, 0.5016], ["N", 0.1667, 0.8333, 0.5016], ["N", 0.0, 0.0, 0.5016], ["N", 0.1667, 0.3333, 0.5016], ["N", 0.3333, 0.6667, 0.5016], ["N", 0.3333, 0.1667, 0.5016], ["N", 0.5, 0.5, 0.5016], ["N", 0.6667, 0.8333, 0.5016], ["N", 0.5, 0.0, 0.5016], ["N", 0.6667, 0.3333, 0.5016], ["N", 0.8333, 0.6667, 0.5016], ["N", 0.8333, 0.1667, 0.5016], ["Ga", 0.0, 0.5, 0.462], ["Ga", 0.1667, 0.8333, 0.462], ["Ga", 0.0, 0.0, 0.462], ["Ga", 0.1667, 0.3333, 0.462], ["Ga", 0.3333, 0.6667, 0.462], ["Ga", 0.3333, 0.1667, 0.462], ["Ga", 0.5, 0.5, 0.462], ["Ga", 0.6667, 0.8333, 0.462], ["Ga", 0.5, 0.0, 0.462], ["Ga", 0.6667, 0.3333, 0.462], ["Ga", 0.8333, 0.6667, 0.462], ["Ga", 0.8333, 0.1667, 0.462], ["N", 0.1667, 0.6667, 0.4491], ["N", 0.3333, 1.0, 0.4491], ["N", 0.1667, 0.1667, 0.4491], ["N", 0.3333, 0.5, 0.4491], ["N", 0.5, 0.8333, 0.4491], ["N", 0.5, 0.3333, 0.4491], ["N", 0.6667, 0.6667, 0.4491], ["N", 0.8333, 1.0, 0.4491], ["N", 0.6667, 0.1667, 0.4491], ["N", 0.8333, 0.5, 0.4491], ["N", 0.0, 0.8333, 0.4491], ["N", 1.0, 0.3333, 0.4491], ["Ga", 0.1667, 0.6667, 0.4096], ["Ga", 0.3333, 1.0, 0.4096], ["Ga", 0.1667, 0.1667, 0.4096], ["Ga", 0.3333, 0.5, 0.4096], ["Ga", 0.5, 0.8333, 0.4096], ["Ga", 0.5, 0.3333, 0.4096], ["Ga", 0.6667, 0.6667, 0.4096], ["Ga", 0.8333, 1.0, 0.4096], ["Ga", 0.6667, 0.1667, 0.4096], ["Ga", 0.8333, 0.5, 0.4096], ["Ga", 0.0, 0.8333, 0.4096], ["Ga", 1.0, 0.3333, 0.4096], ["N", 0.0, 0.5, 0.3966], ["N", 0.1667, 0.8333, 0.3966], ["N", 0.0, 0.0, 0.3966], ["N", 0.1667, 0.3333, 0.3966], ["N", 0.3333, 0.6667, 0.3966], ["N", 0.3333, 0.1667, 0.3966], ["N", 0.5, 0.5, 0.3966], ["N", 0.6667, 0.8333, 0.3966], ["N", 0.5, 0.0, 0.3966], ["N", 0.6667, 0.3333, 0.3966], ["N", 0.8333, 0.6667, 0.3966], ["N", 0.8333, 0.1667, 0.3966], ["Ga", 0.0, 0.5, 0.3571], ["Ga", 0.1667, 0.8333, 0.3571], ["Ga", 0.0, 0.0, 0.3571], ["Ga", 0.1667, 0.3333, 0.3571], ["Ga", 0.3333, 0.6667, 0.3571], ["Ga", 0.3333, 0.1667, 0.3571], ["Ga", 0.5, 0.5, 0.3571], ["Ga", 0.6667, 0.8333, 0.3571], ["Ga", 0.5, 0.0, 0.3571], ["Ga", 0.6667, 0.3333, 0.3571], ["Ga", 0.8333, 0.6667, 0.3571], ["Ga", 0.8333, 0.1667, 0.3571], ["N", 0.1667, 0.6667, 0.3441], ["N", 0.3333, 1.0, 0.3441], ["N", 0.1667, 0.1667, 0.3441], ["N", 0.3333, 0.5, 0.3441], ["N", 0.5, 0.8333, 0.3441], ["N", 0.5, 0.3333, 0.3441], ["N", 0.6667, 0.6667, 0.3441], ["N", 0.8333, 1.0, 0.3441], ["N", 0.6667, 0.1667, 0.3441], ["N", 0.8333, 0.5, 0.3441], ["N", 0.0, 0.8333, 0.3441], ["N", 1.0, 0.3333, 0.3441], ["H", 0.3333, 1.0, 0.3235], ["H", 0.1667, 0.1667, 0.3235], ["H", 0.3333, 0.5, 0.3235], ["H", 0.5, 0.8333, 0.3235], ["H", 0.6667, 0.6667, 0.3235], ["H", 0.6667, 0.1667, 0.3235], ["H", 0.8333, 0.5, 0.3235], ["H", 0.0, 0.8333, 0.3235], ["H", 1.0, 0.3333, 0.3235], ["Ga", 0.9884, 0.4872, 0.0008], ["Ga", 0.1672, 0.8431, 0.9987], ["Ga", 0.0029, 0.0131, 0.9986], ["Ga", 0.1672, 0.3311, 0.009], ["Ga", 0.3211, 0.6624, 0.9985], ["Ga", 0.3354, 0.1713, 0.002], ["Ga", 0.4951, 0.502, 0.9986], ["Ga", 0.6715, 0.83, 0.9988], ["Ga", 0.5049, 0.9916, 0.9984], ["Ga", 0.6621, 0.3279, 0.9986], ["Ga", 0.8368, 0.6654, 0.9984], ["Ga", 0.831, 0.1622, 0.008], ["N", 0.1552, 0.6651, 0.0118], ["N", 0.3401, 0.0018, 0.0122], ["N", 0.1674, 0.1658, 0.0154], ["N", 0.3299, 0.502, 0.0135], ["N", 0.4978, 0.8233, 0.0118], ["N", 0.5024, 0.3388, 0.013], ["N", 0.6678, 0.6628, 0.0121], ["N", 0.8318, 0.9971, 0.0141], ["N", 0.6646, 0.1635, 0.0131], ["N", 0.8271, 0.4946, 0.0128], ["N", 0.999, 0.8409, 0.0115], ["N", 0.9989, 0.3289, 0.015], ["Ga", 0.1655, 0.6673, 0.0518], ["Ga", 0.3342, 0.9994, 0.052], ["Ga", 0.1665, 0.164, 0.0544], ["Ga", 0.3363, 0.5033, 0.0534], ["Ga", 0.5002, 0.8321, 0.0517], ["Ga", 0.5012, 0.3352, 0.0522], ["Ga", 0.6673, 0.6659, 0.0517], ["Ga", 0.8331, 0.997, 0.0536], ["Ga", 0.6637, 0.1664, 0.0532], ["Ga", 0.8317, 0.4998, 0.0522], ["Ga", 0.9997, 0.8337, 0.0516], ["Ga", 0.9997, 0.3345, 0.055], ["N", 0.0, 0.5, 0.0654], ["N", 0.1667, 0.8333, 0.0654], ["N", 0.0, 0.0, 0.0654], ["N", 0.1667, 0.3333, 0.0654], ["N", 0.3333, 0.6667, 0.0654], ["N", 0.3333, 0.1667, 0.0654], ["N", 0.5, 0.5, 0.0654], ["N", 0.6667, 0.8333, 0.0654], ["N", 0.5, 0.0, 0.0654], ["N", 0.6667, 0.3333, 0.0654], ["N", 0.8333, 0.6667, 0.0654], ["N", 0.8333, 0.1667, 0.0654], ["Ga", 0.0, 0.5, 0.105], ["Ga", 0.1667, 0.8333, 0.105], ["Ga", 0.0, 0.0, 0.105], ["Ga", 0.1667, 0.3333, 0.105], ["Ga", 0.3333, 0.6667, 0.105], ["Ga", 0.3333, 0.1667, 0.105], ["Ga", 0.5, 0.5, 0.105], ["Ga", 0.6667, 0.8333, 0.105], ["Ga", 0.5, 0.0, 0.105], ["Ga", 0.6667, 0.3333, 0.105], ["Ga", 0.8333, 0.6667, 0.105], ["Ga", 0.8333, 0.1667, 0.105], ["N", 0.1667, 0.6667, 0.1179], ["N", 0.3333, 1.0, 0.1179], ["N", 0.1667, 0.1667, 0.1179], ["N", 0.3333, 0.5, 0.1179], ["N", 0.5, 0.8333, 0.1179], ["N", 0.5, 0.3333, 0.1179], ["N", 0.6667, 0.6667, 0.1179], ["N", 0.8333, 1.0, 0.1179], ["N", 0.6667, 0.1667, 0.1179], ["N", 0.8333, 0.5, 0.1179], ["N", 0.0, 0.8333, 0.1179], ["N", 1.0, 0.3333, 0.1179], ["Ga", 0.1667, 0.6667, 0.1575], ["Ga", 0.3333, 1.0, 0.1575], ["Ga", 0.1667, 0.1667, 0.1575], ["Ga", 0.3333, 0.5, 0.1575], ["Ga", 0.5, 0.8333, 0.1575], ["Ga", 0.5, 0.3333, 0.1575], ["Ga", 0.6667, 0.6667, 0.1575], ["Ga", 0.8333, 1.0, 0.1575], ["Ga", 0.6667, 0.1667, 0.1575], ["Ga", 0.8333, 0.5, 0.1575], ["Ga", 0.0, 0.8333, 0.1575], ["Ga", 1.0, 0.3333, 0.1575], ["N", 0.0, 0.5, 0.1704], ["N", 0.1667, 0.8333, 0.1704], ["N", 0.0, 0.0, 0.1704], ["N", 0.1667, 0.3333, 0.1704], ["N", 0.3333, 0.6667, 0.1704], ["N", 0.3333, 0.1667, 0.1704], ["N", 0.5, 0.5, 0.1704], ["N", 0.6667, 0.8333, 0.1704], ["N", 0.5, 0.0, 0.1704], ["N", 0.6667, 0.3333, 0.1704], ["N", 0.8333, 0.6667, 0.1704], ["N", 0.8333, 0.1667, 0.1704], ["Ga", 0.0, 0.5, 0.2099], ["Ga", 0.1667, 0.8333, 0.2099], ["Ga", 0.0, 0.0, 0.2099], ["Ga", 0.1667, 0.3333, 0.2099], ["Ga", 0.3333, 0.6667, 0.2099], ["Ga", 0.3333, 0.1667, 0.2099], ["Ga", 0.5, 0.5, 0.2099], ["Ga", 0.6667, 0.8333, 0.2099], ["Ga", 0.5, 0.0, 0.2099], ["Ga", 0.6667, 0.3333, 0.2099], ["Ga", 0.8333, 0.6667, 0.2099], ["Ga", 0.8333, 0.1667, 0.2099], ["N", 0.1667, 0.6667, 0.2229], ["N", 0.3333, 1.0, 0.2229], ["N", 0.1667, 0.1667, 0.2229], ["N", 0.3333, 0.5, 0.2229], ["N", 0.5, 0.8333, 0.2229], ["N", 0.5, 0.3333, 0.2229], ["N", 0.6667, 0.6667, 0.2229], ["N", 0.8333, 1.0, 0.2229], ["N", 0.6667, 0.1667, 0.2229], ["N", 0.8333, 0.5, 0.2229], ["N", 0.0, 0.8333, 0.2229], ["N", 1.0, 0.3333, 0.2229], ["H", 0.3333, 1.0, 0.2435], ["H", 0.1667, 0.1667, 0.2435], ["H", 0.3333, 0.5, 0.2435], ["H", 0.5, 0.8333, 0.2435], ["H", 0.6667, 0.6667, 0.2435], ["H", 0.6667, 0.1667, 0.2435], ["H", 0.8333, 0.5, 0.2435], ["H", 0.0, 0.8333, 0.2435], ["H", 1.0, 0.3333, 0.2435], ["O", 0.4314, 0.2947, 0.9134], ["La", 0.7936, 0.7514, 0.636], ["O", 0.838, 0.693, 0.797], ["La", 0.395, 0.0667, 0.9426], ["O", 0.5292, 0.4735, 0.6046], ["O", 0.597, 0.1142, 0.8467], ["O", 0.2415, 0.8873, 0.6703], ["La", 0.0199, 0.728, 0.6928], ["O", 0.8453, 0.1608, 0.6045], ["Sr", 0.225, 0.2798, 0.9377], ["O", 0.4242, 0.4789, 0.8144], ["O", 0.2092, 0.8522, 0.7869], ["O", 0.5904, 0.5081, 0.7617], ["O", 0.8416, 0.9767, 0.6461], ["La", 0.3747, 0.5205, 0.6288], ["O", 0.664, 0.1464, 0.7254], ["O", 0.4027, 0.197, 0.7238], ["O", 0.5253, 0.9815, 0.9616], ["La", 0.8401, 0.5915, 0.8783], ["Sr", 0.8258, 0.3635, 0.6989], ["O", 0.0693, 0.6934, 0.8997], ["O", 0.7355, 0.6737, 0.9084], ["O", 0.4128, 0.0113, 0.8968], ["La", 0.2082, 0.7249, 0.7481], ["O", 0.9398, 0.2666, 0.6687], ["O", 0.3973, 0.8572, 0.722], ["La", 0.519, 0.2422, 0.8761], ["O", 0.2862, 0.1569, 0.6047], ["Sr", 0.8044, 0.234, 0.8176], ["La", 0.5642, 0.9331, 0.8752], ["O", 0.6268, 0.7993, 0.8457], ["O", 0.7358, 0.3773, 0.905], ["O", 0.3446, 0.6945, 0.605], ["O", 0.8629, 0.6589, 0.9612], ["O", 0.5957, 0.0773, 0.7856], ["O", 0.3875, 0.7045, 0.768], ["La", 0.1536, 0.3841, 0.6924], ["La", 0.1583, 0.5605, 0.8745], ["La", 0.1756, 0.0953, 0.7424], ["O", 0.7553, 0.5323, 0.713], ["O", 0.8946, 0.8238, 0.6782], ["La", 0.5329, 0.4316, 0.6953], ["O", 0.7711, 0.0713, 0.8997], ["La", 0.6279, 0.4742, 0.9384], ["O", 0.6208, 0.4699, 0.8554], ["O", 0.955, 0.4246, 0.9653], ["O", 0.7785, 0.391, 0.7888], ["La", 0.7945, 0.7194, 0.7484], ["La", 0.1762, 0.9228, 0.8765], ["O", 0.4399, 0.2242, 0.7951], ["La", 0.3996, 0.0115, 0.8136], ["La", 0.6005, 0.9224, 0.7551], ["O", 0.2804, 0.6448, 0.9623], ["La", 0.828, 0.8799, 0.8201], ["O", 0.7747, 0.8947, 0.7758], ["O", 0.4707, 0.5151, 0.9619], ["O", 0.9621, 0.1223, 0.8331], ["O", 0.9684, 0.799, 0.8486], ["La", 0.4711, 0.7248, 0.6921], ["O", 0.0738, 0.0453, 0.9034], ["O", 0.3246, 0.1916, 0.9662], ["La", 0.8427, 0.005, 0.6912], ["O", 0.6546, 0.7986, 0.6048], ["La", 0.6, 0.2597, 0.7578], ["O", 0.2243, 0.39, 0.8599], ["La", 0.6476, 0.9795, 0.6266], ["O", 0.3054, 0.1166, 0.8478], ["O", 0.714, 0.3469, 0.6038], ["O", 0.1769, 0.8664, 0.9612], ["Sr", 0.4955, 0.742, 0.94], ["O", 0.2411, 0.7961, 0.8461], ["La", 0.9007, 0.8741, 0.9375], ["O", 0.9723, 0.5837, 0.6552], ["O", 0.0586, 0.1521, 0.7128], ["O", 0.7137, 0.8384, 0.9629], ["O", 0.1974, 0.2595, 0.7745], ["O", 0.2749, 0.3212, 0.6586], ["La", 0.9155, 0.3803, 0.6278], ["O", 0.6433, 0.294, 0.9617], ["La", 0.8118, 0.2573, 0.932], ["La", 0.0369, 0.6899, 0.8156], ["O", 0.9826, 0.9313, 0.6038], ["O", 0.3769, 0.499, 0.7159], ["O", 0.0354, 0.5704, 0.6009], ["O", 0.9615, 0.5001, 0.8469], ["O", 0.6776, 0.8187, 0.7205], ["La", 0.0836, 0.6413, 0.9447], ["O", 0.4903, 0.038, 0.6051], ["O", 0.0334, 0.3652, 0.908], ["O", 0.0481, 0.8377, 0.7363], ["O", 0.0124, 0.0784, 0.964], ["O", 0.1517, 0.3477, 0.6057], ["La", 0.4757, 0.5706, 0.86], ["O", 0.4067, 0.6913, 0.8908], ["O", 0.2762, 0.6075, 0.6615], ["O", 0.588, 0.9484, 0.6723], ["La", 0.4561, 0.0493, 0.6934], ["La", 0.0835, 0.1416, 0.6292], ["La", 0.3781, 0.4936, 0.765], ["O", 0.5699, 0.6173, 0.6627], ["La", 0.5014, 0.256, 0.6247], ["O", 0.5842, 0.274, 0.6698], ["La", 0.2367, 0.251, 0.8204], ["La", 0.9996, 0.1747, 0.8796], ["O", 0.0744, 0.5388, 0.717], ["La", 0.6384, 0.4699, 0.807], ["La", 0.203, 0.7373, 0.6341]]}, "structure_after_r2scan": {"lattice_angstrom": [[9.567, 5.524, 0.0], [-9.567, 5.524, 0.0], [0.0, 0.0, 49.483]], "sites_fractional": [["Ga", 0.0084, 0.509, 0.5669], ["Ga", 0.1673, 0.8311, 0.5594], ["Ga", 0.9959, 0.9926, 0.5688], ["Ga", 0.1687, 0.3409, 0.5675], ["Ga", 0.3402, 0.675, 0.5677], ["Ga", 0.321, 0.1634, 0.568], ["Ga", 0.5036, 0.4936, 0.5681], ["Ga", 0.6663, 0.8314, 0.5687], ["Ga", 0.4981, 0.0068, 0.5691], ["Ga", 0.6711, 0.3326, 0.5675], ["Ga", 0.8332, 0.6639, 0.56], ["Ga", 0.8398, 0.1731, 0.5684], ["N", 0.1739, 0.6692, 0.552], ["N", 0.3307, 0.0019, 0.5539], ["N", 0.1579, 0.1658, 0.5543], ["N", 0.3413, 0.5057, 0.5548], ["N", 0.5053, 0.8421, 0.5547], ["N", 0.4982, 0.3252, 0.5545], ["N", 0.6667, 0.6654, 0.554], ["N", 0.8333, 0.9996, 0.5552], ["N", 0.6694, 0.1668, 0.5544], ["N", 0.8358, 0.4994, 0.5531], ["N", 0.0001, 0.8311, 0.5525], ["N", 0.0025, 0.3402, 0.5539], ["Ga", 0.1679, 0.665, 0.5132], ["Ga", 0.336, 0.0029, 0.5141], ["Ga", 0.1652, 0.167, 0.5152], ["Ga", 0.3343, 0.5007, 0.5154], ["Ga", 0.501, 0.8352, 0.5155], ["Ga", 0.4998, 0.332, 0.5152], ["Ga", 0.6642, 0.6667, 0.5142], ["Ga", 0.833, 0.0004, 0.5157], ["Ga", 0.6674, 0.1662, 0.5153], ["Ga", 0.8333, 0.4976, 0.5138], ["Ga", 0.9999, 0.835, 0.5128], ["Ga", 0.0001, 0.3333, 0.5149], ["N", 0.0, 0.5, 0.5016], ["N", 0.1667, 0.8333, 0.5016], ["N", 0.0, 0.0, 0.5016], ["N", 0.1667, 0.3333, 0.5016], ["N", 0.3333, 0.6667, 0.5016], ["N", 0.3333, 0.1667, 0.5016], ["N", 0.5, 0.5, 0.5016], ["N", 0.6667, 0.8333, 0.5016], ["N", 0.5, 0.0, 0.5016], ["N", 0.6667, 0.3333, 0.5016], ["N", 0.8333, 0.6667, 0.5016], ["N", 0.8333, 0.1667, 0.5016], ["Ga", 0.0, 0.5, 0.462], ["Ga", 0.1667, 0.8333, 0.462], ["Ga", 0.0, 0.0, 0.462], ["Ga", 0.1667, 0.3333, 0.462], ["Ga", 0.3333, 0.6667, 0.462], ["Ga", 0.3333, 0.1667, 0.462], ["Ga", 0.5, 0.5, 0.462], ["Ga", 0.6667, 0.8333, 0.462], ["Ga", 0.5, 0.0, 0.462], ["Ga", 0.6667, 0.3333, 0.462], ["Ga", 0.8333, 0.6667, 0.462], ["Ga", 0.8333, 0.1667, 0.462], ["N", 0.1667, 0.6667, 0.4491], ["N", 0.3333, 1.0, 0.4491], ["N", 0.1667, 0.1667, 0.4491], ["N", 0.3333, 0.5, 0.4491], ["N", 0.5, 0.8333, 0.4491], ["N", 0.5, 0.3333, 0.4491], ["N", 0.6667, 0.6667, 0.4491], ["N", 0.8333, 1.0, 0.4491], ["N", 0.6667, 0.1667, 0.4491], ["N", 0.8333, 0.5, 0.4491], ["N", 0.0, 0.8333, 0.4491], ["N", 1.0, 0.3333, 0.4491], ["Ga", 0.1667, 0.6667, 0.4096], ["Ga", 0.3333, 1.0, 0.4096], ["Ga", 0.1667, 0.1667, 0.4096], ["Ga", 0.3333, 0.5, 0.4096], ["Ga", 0.5, 0.8333, 0.4096], ["Ga", 0.5, 0.3333, 0.4096], ["Ga", 0.6667, 0.6667, 0.4096], ["Ga", 0.8333, 1.0, 0.4096], ["Ga", 0.6667, 0.1667, 0.4096], ["Ga", 0.8333, 0.5, 0.4096], ["Ga", 0.0, 0.8333, 0.4096], ["Ga", 1.0, 0.3333, 0.4096], ["N", 0.0, 0.5, 0.3966], ["N", 0.1667, 0.8333, 0.3966], ["N", 0.0, 0.0, 0.3966], ["N", 0.1667, 0.3333, 0.3966], ["N", 0.3333, 0.6667, 0.3966], ["N", 0.3333, 0.1667, 0.3966], ["N", 0.5, 0.5, 0.3966], ["N", 0.6667, 0.8333, 0.3966], ["N", 0.5, 0.0, 0.3966], ["N", 0.6667, 0.3333, 0.3966], ["N", 0.8333, 0.6667, 0.3966], ["N", 0.8333, 0.1667, 0.3966], ["Ga", 0.0, 0.5, 0.3571], ["Ga", 0.1667, 0.8333, 0.3571], ["Ga", 0.0, 0.0, 0.3571], ["Ga", 0.1667, 0.3333, 0.3571], ["Ga", 0.3333, 0.6667, 0.3571], ["Ga", 0.3333, 0.1667, 0.3571], ["Ga", 0.5, 0.5, 0.3571], ["Ga", 0.6667, 0.8333, 0.3571], ["Ga", 0.5, 0.0, 0.3571], ["Ga", 0.6667, 0.3333, 0.3571], ["Ga", 0.8333, 0.6667, 0.3571], ["Ga", 0.8333, 0.1667, 0.3571], ["N", 0.1667, 0.6667, 0.3441], ["N", 0.3333, 1.0, 0.3441], ["N", 0.1667, 0.1667, 0.3441], ["N", 0.3333, 0.5, 0.3441], ["N", 0.5, 0.8333, 0.3441], ["N", 0.5, 0.3333, 0.3441], ["N", 0.6667, 0.6667, 0.3441], ["N", 0.8333, 1.0, 0.3441], ["N", 0.6667, 0.1667, 0.3441], ["N", 0.8333, 0.5, 0.3441], ["N", 0.0, 0.8333, 0.3441], ["N", 1.0, 0.3333, 0.3441], ["H", 0.3333, 1.0, 0.3235], ["H", 0.1667, 0.1667, 0.3235], ["H", 0.3333, 0.5, 0.3235], ["H", 0.5, 0.8333, 0.3235], ["H", 0.6667, 0.6667, 0.3235], ["H", 0.6667, 0.1667, 0.3235], ["H", 0.8333, 0.5, 0.3235], ["H", 0.0, 0.8333, 0.3235], ["H", 1.0, 0.3333, 0.3235], ["Ga", 0.9894, 0.4889, 0.0006], ["Ga", 0.1689, 0.8447, 0.9985], ["Ga", 0.0026, 0.0136, 0.9987], ["Ga", 0.1666, 0.3306, 0.0079], ["Ga", 0.3218, 0.6628, 0.9983], ["Ga", 0.3351, 0.172, 0.0018], ["Ga", 0.4955, 0.5024, 0.9985], ["Ga", 0.6714, 0.8306, 0.9987], ["Ga", 0.5051, 0.9922, 0.9982], ["Ga", 0.6629, 0.3288, 0.9982], ["Ga", 0.8381, 0.6674, 0.998], ["Ga", 0.8327, 0.1629, 0.0066], ["N", 0.1563, 0.6663, 0.0119], ["N", 0.341, 0.0033, 0.0123], ["N", 0.1675, 0.1664, 0.0155], ["N", 0.3295, 0.5016, 0.0134], ["N", 0.4981, 0.8239, 0.0119], ["N", 0.5029, 0.3392, 0.013], ["N", 0.6687, 0.6637, 0.0122], ["N", 0.8315, 0.9976, 0.0142], ["N", 0.6662, 0.1643, 0.0129], ["N", 0.8278, 0.4959, 0.0128], ["N", 0.0005, 0.842, 0.0116], ["N", 0.9993, 0.3298, 0.0149], ["Ga", 0.1655, 0.6675, 0.0515], ["Ga", 0.3344, 0.9997, 0.0518], ["Ga", 0.1665, 0.1644, 0.0541], ["Ga", 0.3358, 0.5029, 0.053], ["Ga", 0.5001, 0.8321, 0.0514], ["Ga", 0.5013, 0.3353, 0.052], ["Ga", 0.6676, 0.6661, 0.0514], ["Ga", 0.8329, 0.9974, 0.0532], ["Ga", 0.6642, 0.1665, 0.0527], ["Ga", 0.8315, 0.4999, 0.0519], ["Ga", 0.9999, 0.834, 0.0513], ["Ga", 0.9997, 0.3343, 0.0545], ["N", 0.0, 0.5, 0.0654], ["N", 0.1667, 0.8333, 0.0654], ["N", 0.0, 0.0, 0.0654], ["N", 0.1667, 0.3333, 0.0654], ["N", 0.3333, 0.6667, 0.0654], ["N", 0.3333, 0.1667, 0.0654], ["N", 0.5, 0.5, 0.0654], ["N", 0.6667, 0.8333, 0.0654], ["N", 0.5, 0.0, 0.0654], ["N", 0.6667, 0.3333, 0.0654], ["N", 0.8333, 0.6667, 0.0654], ["N", 0.8333, 0.1667, 0.0654], ["Ga", 0.0, 0.5, 0.105], ["Ga", 0.1667, 0.8333, 0.105], ["Ga", 0.0, 0.0, 0.105], ["Ga", 0.1667, 0.3333, 0.105], ["Ga", 0.3333, 0.6667, 0.105], ["Ga", 0.3333, 0.1667, 0.105], ["Ga", 0.5, 0.5, 0.105], ["Ga", 0.6667, 0.8333, 0.105], ["Ga", 0.5, 0.0, 0.105], ["Ga", 0.6667, 0.3333, 0.105], ["Ga", 0.8333, 0.6667, 0.105], ["Ga", 0.8333, 0.1667, 0.105], ["N", 0.1667, 0.6667, 0.1179], ["N", 0.3333, 1.0, 0.1179], ["N", 0.1667, 0.1667, 0.1179], ["N", 0.3333, 0.5, 0.1179], ["N", 0.5, 0.8333, 0.1179], ["N", 0.5, 0.3333, 0.1179], ["N", 0.6667, 0.6667, 0.1179], ["N", 0.8333, 1.0, 0.1179], ["N", 0.6667, 0.1667, 0.1179], ["N", 0.8333, 0.5, 0.1179], ["N", 0.0, 0.8333, 0.1179], ["N", 1.0, 0.3333, 0.1179], ["Ga", 0.1667, 0.6667, 0.1575], ["Ga", 0.3333, 1.0, 0.1575], ["Ga", 0.1667, 0.1667, 0.1575], ["Ga", 0.3333, 0.5, 0.1575], ["Ga", 0.5, 0.8333, 0.1575], ["Ga", 0.5, 0.3333, 0.1575], ["Ga", 0.6667, 0.6667, 0.1575], ["Ga", 0.8333, 1.0, 0.1575], ["Ga", 0.6667, 0.1667, 0.1575], ["Ga", 0.8333, 0.5, 0.1575], ["Ga", 0.0, 0.8333, 0.1575], ["Ga", 1.0, 0.3333, 0.1575], ["N", 0.0, 0.5, 0.1704], ["N", 0.1667, 0.8333, 0.1704], ["N", 0.0, 0.0, 0.1704], ["N", 0.1667, 0.3333, 0.1704], ["N", 0.3333, 0.6667, 0.1704], ["N", 0.3333, 0.1667, 0.1704], ["N", 0.5, 0.5, 0.1704], ["N", 0.6667, 0.8333, 0.1704], ["N", 0.5, 0.0, 0.1704], ["N", 0.6667, 0.3333, 0.1704], ["N", 0.8333, 0.6667, 0.1704], ["N", 0.8333, 0.1667, 0.1704], ["Ga", 0.0, 0.5, 0.2099], ["Ga", 0.1667, 0.8333, 0.2099], ["Ga", 0.0, 0.0, 0.2099], ["Ga", 0.1667, 0.3333, 0.2099], ["Ga", 0.3333, 0.6667, 0.2099], ["Ga", 0.3333, 0.1667, 0.2099], ["Ga", 0.5, 0.5, 0.2099], ["Ga", 0.6667, 0.8333, 0.2099], ["Ga", 0.5, 0.0, 0.2099], ["Ga", 0.6667, 0.3333, 0.2099], ["Ga", 0.8333, 0.6667, 0.2099], ["Ga", 0.8333, 0.1667, 0.2099], ["N", 0.1667, 0.6667, 0.2229], ["N", 0.3333, 1.0, 0.2229], ["N", 0.1667, 0.1667, 0.2229], ["N", 0.3333, 0.5, 0.2229], ["N", 0.5, 0.8333, 0.2229], ["N", 0.5, 0.3333, 0.2229], ["N", 0.6667, 0.6667, 0.2229], ["N", 0.8333, 1.0, 0.2229], ["N", 0.6667, 0.1667, 0.2229], ["N", 0.8333, 0.5, 0.2229], ["N", 0.0, 0.8333, 0.2229], ["N", 1.0, 0.3333, 0.2229], ["H", 0.3333, 1.0, 0.2435], ["H", 0.1667, 0.1667, 0.2435], ["H", 0.3333, 0.5, 0.2435], ["H", 0.5, 0.8333, 0.2435], ["H", 0.6667, 0.6667, 0.2435], ["H", 0.6667, 0.1667, 0.2435], ["H", 0.8333, 0.5, 0.2435], ["H", 0.0, 0.8333, 0.2435], ["H", 1.0, 0.3333, 0.2435], ["O", 0.4336, 0.3064, 0.9136], ["La", 0.8118, 0.7737, 0.6384], ["O", 0.844, 0.7101, 0.7963], ["La", 0.4015, 0.0758, 0.9425], ["O", 0.5228, 0.4743, 0.6042], ["O", 0.5987, 0.1265, 0.8476], ["O", 0.2568, 0.9115, 0.6693], ["La", 0.0319, 0.7562, 0.6925], ["O", 0.8564, 0.1897, 0.6052], ["Sr", 0.2261, 0.2841, 0.9369], ["O", 0.4281, 0.4957, 0.813], ["O", 0.2116, 0.859, 0.7881], ["O", 0.5993, 0.5243, 0.7594], ["O", 0.8547, 0.0044, 0.6462], ["La", 0.3867, 0.544, 0.6286], ["O", 0.6728, 0.1623, 0.7267], ["O", 0.4171, 0.22, 0.7231], ["O", 0.5232, 0.9811, 0.9617], ["La", 0.8412, 0.6005, 0.8777], ["Sr", 0.8444, 0.3855, 0.7056], ["O", 0.0685, 0.7027, 0.9], ["O", 0.7366, 0.6842, 0.9089], ["O", 0.4168, 0.0248, 0.8972], ["La", 0.2187, 0.7493, 0.7479], ["O", 0.9423, 0.3064, 0.6695], ["O", 0.408, 0.8843, 0.722], ["La", 0.5168, 0.2532, 0.8754], ["O", 0.2825, 0.1529, 0.6041], ["Sr", 0.8076, 0.2501, 0.8186], ["La", 0.5698, 0.9459, 0.8758], ["O", 0.6311, 0.8154, 0.846], ["O", 0.7357, 0.3878, 0.9047], ["O", 0.3436, 0.7054, 0.6037], ["O", 0.8666, 0.6641, 0.9613], ["O", 0.5974, 0.0909, 0.7868], ["O", 0.3955, 0.7224, 0.7667], ["La", 0.1641, 0.4079, 0.6907], ["La", 0.1636, 0.5763, 0.8738], ["La", 0.186, 0.1226, 0.7401], ["O", 0.7845, 0.567, 0.7124], ["O", 0.9066, 0.8557, 0.6803], ["La", 0.5584, 0.4635, 0.6966], ["O", 0.7816, 0.0841, 0.9], ["La", 0.6307, 0.4816, 0.9378], ["O", 0.6235, 0.4828, 0.8544], ["O", 0.9575, 0.4283, 0.9654], ["O", 0.7829, 0.4063, 0.7891], ["La", 0.8078, 0.745, 0.7485], ["La", 0.1767, 0.9318, 0.8765], ["O", 0.4383, 0.2357, 0.7953], ["La", 0.3997, 0.0214, 0.8144], ["La", 0.6081, 0.9398, 0.7558], ["O", 0.2823, 0.6459, 0.9623], ["La", 0.8338, 0.8955, 0.8204], ["O", 0.7836, 0.9136, 0.7762], ["O", 0.471, 0.5172, 0.9623], ["O", 0.9695, 0.1371, 0.8334], ["O", 0.969, 0.8083, 0.8487], ["La", 0.4751, 0.7452, 0.6926], ["O", 0.0761, 0.0539, 0.9044], ["O", 0.3196, 0.1919, 0.9664], ["La", 0.8451, 0.028, 0.6918], ["O", 0.6559, 0.8071, 0.6054], ["La", 0.5972, 0.267, 0.7592], ["O", 0.2292, 0.4047, 0.8596], ["La", 0.6596, 0.9983, 0.6264], ["O", 0.3036, 0.1261, 0.8478], ["O", 0.6984, 0.3488, 0.6041], ["O", 0.182, 0.8692, 0.9614], ["Sr", 0.4961, 0.7426, 0.9392], ["O", 0.2405, 0.8023, 0.8469], ["La", 0.9001, 0.8815, 0.9365], ["O", 0.9649, 0.6414, 0.6505], ["O", 0.0652, 0.1803, 0.7112], ["O", 0.7122, 0.8398, 0.9629], ["O", 0.2039, 0.2801, 0.7734], ["O", 0.2792, 0.3349, 0.656], ["La", 0.8916, 0.4081, 0.6319], ["O", 0.6409, 0.2957, 0.9616], ["La", 0.8175, 0.2683, 0.9301], ["La", 0.0358, 0.6975, 0.8154], ["O", 0.9838, 0.9389, 0.604], ["O", 0.3853, 0.5172, 0.7143], ["O", 0.031, 0.5731, 0.6013], ["O", 0.9625, 0.5092, 0.8469], ["O", 0.6825, 0.8376, 0.7205], ["La", 0.0863, 0.645, 0.9442], ["O", 0.4858, 0.0372, 0.6053], ["O", 0.038, 0.3796, 0.908], ["O", 0.0626, 0.8694, 0.7359], ["O", 0.0084, 0.0845, 0.965], ["O", 0.1743, 0.3636, 0.6039], ["La", 0.4794, 0.5854, 0.859], ["O", 0.4112, 0.704, 0.8906], ["O", 0.2789, 0.6274, 0.6606], ["O", 0.5988, 0.9696, 0.6717], ["La", 0.4715, 0.0743, 0.6931], ["La", 0.0884, 0.1633, 0.6285], ["La", 0.3862, 0.5121, 0.7636], ["O", 0.5807, 0.6389, 0.663], ["La", 0.4891, 0.2633, 0.6264], ["O", 0.6021, 0.3039, 0.6692], ["La", 0.2415, 0.266, 0.8191], ["La", 0.0115, 0.1908, 0.8792], ["O", 0.0906, 0.5642, 0.7164], ["La", 0.6432, 0.4887, 0.8058], ["La", 0.2122, 0.7611, 0.6332]]}, "definitions": "The barrier for holes is the channel's valence edge less the insulator's, and that for electrons is the insulator's conduction edge less the channel's. By our own rule, the glass's valence edge passes over one filled level for every 20 anions, which in oxides usually puts it 0.2 to 0.7 eV under the highest, and with nitrogen can put it further. Its conduction edge passes over up to as many empty levels that are spread over fewer than ten atoms.", "notes_on_the_results": {"caveats": ["Half or more of this design's stacks partly crystallised, so its mean barriers aren't those of a wholly amorphous insulator."]}, "run_times": ["r²SCAN and HSE06 on the channel's crystal (4 atoms): 11 s on 16 vCPUs (Intel Xeon).", "melt, quench and vibrations of the glass with PET-MAD, 6 runs (93 atoms): 1,514 to 1,642 s each on 4 vCPUs (AMD EPYC).", "r²SCAN relaxation of the glass in the DFT code, 6 runs (93 atoms): 165 to 1,077 s each on 16 vCPUs (AMD EPYC, Intel Xeon).", "levels of the glass in the DFT code, once with HSE06 and twice with dielectric-dependent PBE0, 6 runs (93 atoms): 235 to 712 s each on 16 vCPUs (AMD EPYC, Intel Xeon).", "melt and quench of the insulator on the channel with PET-MAD, 10 runs (275 atoms): 973 to 1,968 s each on 16 vCPUs (AMD EPYC).", "r²SCAN relaxation of the stack in the DFT code, 10 runs (365 atoms): 552 to 1,121 s each on 16 vCPUs (AMD EPYC, Intel Xeon)."]}